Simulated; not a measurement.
{"film": "amorphous In–Sn oxide (In:Sn = 5:1)", "defect": "one added H", "series": "Added H atoms in amorphous In–Sn oxide (In:Sn = 5:1), from site to site", "method": "Plane-wave PAW DFT in our DFT code, at the one k-point (¼, ¼, ¼) and at the film's own fixed lattice. r²SCAN found the structures, with the middle of a smooth cutoff at 330 eV in the searches and then at 540 eV. HSE06, DD-PBE0 and HISS are single points at those structures, at 510 eV. DD-PBE0 has 1/ε∞ = 0.242 of exact exchange, by the film's calculated ε∞, and HISS is a double range-separated hybrid. An even number of electrons was relaxed without spin, and then tested for a lower magnetic state in r²SCAN, but in the hybrids only at saddles with a narrow gap. \"HSE06, relaxed\" is no single point, but has each structure converged again in HSE06. At each charge DFT relaxed starting structures about the site, and for a full shell that stayed there a learned potential proposed more. The lowest form at the site was taken, which needn't be the lowest in the cell. Where hops were searched, it then settled, step by step, into any lower minimum that it reaches with its electrons kept, either over less than 0.2 eV or, if that minimum is no hop away, by a way no higher than its lowest hop. Values are for the settled form unless they say otherwise. H was searched throughout one sphere, of radius 3.5 Å about an O, so its forms lie at different places. At +1 it's a hydroxyl. At −1 it was searched as H⁻ on metal, and separately as a hydroxyl beside two electrons that metals trap within 4.2 Å of the H, and a level takes the lower of those in each method unless it says otherwise. That second search mostly began by drawing two metals together as the O between them made way, or by making room for a lone pair on any Sn, Sb or Ge. It had no learned potential, hops or settling, so how fast its form arises is unknown, and charge 0 wasn't started from it. A formation energy has the Fermi level at the conduction edge, counts O from ½O₂ and H from ½H₂ at rest, and has Kumagai and Oba's correction for a charge's images. A level (q/q′) is the Fermi level at which those charges tie. Levels are counted from the same method's conduction edge in the perfect cell, with its atoms at rest, so a negative one is in the gap and a positive one in the band. That edge is at Γ, from a 2×2×2 mesh. Electrons that spread over more than a quarter of the atoms are the band's, and give no value. Atoms' shares and charges, lengths and harmonic wavenumbers are r²SCAN's. A free energy adds the ideal gas and three modes for each atom that comes or goes, and no other change in the film's vibrations or edges. To see whether the glass itself had relaxed, each full shell's form was undone, with any missing O put back in the best of up to 25 holes. A form one hop away wasn't, and may include such a gain. It's the end of one of the lowest few hops, and others may end lower. A metal counts as bonded to O and to H within 2.65 and 2.45 Å for In and 2.6 and 2.35 Å for Sn. A bond to O is broken or made if it passes that by 0.15 Å on both sides. Coordinates are in Å from the O, the vacant site, the H or the middle of two H.", "film's_making": "The film is modelled by 6 cubic and periodic cells of 155 atoms, with no surface and no hydrogen of their own. They're fully oxidised (In at +3, Sn at +4), so no cation dopes them, and they have no carriers. A learned potential cooled each from a melt, at 30 K/ps from 1,900 to 700 K, at no pressure. Its cations began mixed at random, and cells so small can't show whether they would separate. 3 more of this film's cells were dropped for beginning to crystallise. r²SCAN relaxed the cells to zero pressure, though a cube keeps a shear stress, mostly of 1 to 2 GPa, and aged them: it put a vacancy (neutral, and +2) or a proton at each O, or a hydride beside each metal atom, relaxed, undid that and relaxed again, and kept forms that were over 0.04 eV lower with no O–O or metal–metal bond. A wider search can still find lower ones. A sputtered or ALD film isn't made so, and its structure may differ.", "known_errors": "A random sample of defects was repeated, across some tens of amorphous oxides of In or Sn with various other cations. At the same structures, 34 r²SCAN levels differed in VASP by 0.03 eV, and 70 formation energies by 0.05 (root mean squares; 2 and 4% of the gap). From each method's conduction edge, 136 levels lay on average 0.53 eV higher in r²SCAN than in the RPA with G₀W₀'s edge, and 0.38 higher in HSE06 (20 and 14% of G₀W₀'s gap). DD-PBE0's and HISS's differed from the RPA's by 2 and 4% of it (root mean squares), though their gaps are 19 and 23% wider. None of those was a one-electron level, or that of a hydroxyl's own search. At 16 sites in ten oxides with other cations than In, Ga and Zn, about 50% more starts were added to r²SCAN's search for a hydroxyl at −1. Fourteen kept their energy within 0.05 eV. One came out 0.09 eV higher, and one 0.74 lower, which lowers its level by about a third of r²SCAN's gap. The following tests are of the same methods in amorphous In–Ga–Zn oxides. At 34 sites r²SCAN's search was repeated with twice the effort and another seed. Of their 60 forms, 49 kept their energy within 0.05 eV. Seven came out lower, by up to 0.4 eV (about 30% of r²SCAN's gap), and four higher, by up to 0.75. Forms in five compositions were relaxed again in cells eight times as large, in r²SCAN at the lower cutoff and with no new search. Some bare vacancies then gave their electrons to the band, and fell by 0.4 to 1.5 eV (30% of r²SCAN's gap or more), so the small cell can hold forms that a film wouldn't. They were all three neutral ones whose filled level lay within 0.3 eV of the conduction edge, three of 13 from there to 0.7, and seven of nine at +1 within 0.6, but none of 13 deeper forms. With electrons kept at the defect, 39 levels moved by 0.05 eV (root mean square; 4% of that gap), and 81 formation energies by 0.06, but 20 others, in which more than five atoms move over 0.5 Å, by 0.18 (15%). Those tests were made before the hydroxyl was searched at −1. With about twice the starts its energy stayed within 0.05 eV at 17 of 24 sites, fell at six, by up to 0.3 eV (about 25% of r²SCAN's gap), and rose at one, by 0.4. A site then also starts from the whole cell's other minima, which lowered about one in eight, by a median of 0.3 eV and up to 1.2. Others may be missed by as much. In cells eight times as large, 20 forms with two electrons trapped beside one H were relaxed again too. Five of the nine whose filled level lay over r²SCAN's conduction edge or within 0.3 eV of it gave them to the band, but none of 11 deeper ones. With their electrons kept, their levels moved by 0.05 eV (root mean square; 3% of r²SCAN's gap). With the hydroxyl, 13 r²SCAN levels differed in VASP by 0.02 eV (2% of the gap), and 11 lay on average 0.57 eV over the RPA's, HSE06's 0.36 over, DD-PBE0's 0.04 under and HISS's 0.06 over (19, 12, 1 and 2% of G₀W₀'s gap). The correction for images puts its whole charge at the H, which by a model of two point charges lowers its level by about 0.02 eV.", "lab_check": "Nothing that this method gives for defects in this film has been checked against measurements. Against six measured amorphous oxides with Sn or Mg, HSE06's gaps were on average 31% too narrow, and HISS's and DD-PBE0's 12 and 15% off (root mean squares). What follows is of the same method in oxides of In, Ga and Zn alone. We found no measured thermodynamic level or formation energy of this defect in an amorphous film, so those and their trends with composition are unchecked. r²SCAN and HSE06 make H a shallow donor in crystalline ZnO, In₂O₃ and β-Ga₂O₃, as H or muonium is observed to be, while DD-PBE0 and HISS put its (+1/−1) level 0.3 eV under β-Ga₂O₃'s conduction edge. In dense amorphous InGaZnO₄ each method makes the lowest H⁺ stabler than the lowest H⁻ up to the conduction edge, in all eight cells, and in HSE06 no neutral atom was stable at any of 58 sites, as measured carriers and muons imply. A hydroxyl beside two trapped electrons, which was searched after that check, is stabler than the cell's lowest H⁺ at the edge in one of them in DD-PBE0 and HISS, and in none in r²SCAN or HSE06. With no bar set, H⁻'s filled level there (at the 50 or so sites where it stood out from the valence band) was on average 27% shallower in HSE06 than a measured state that grows with H but may be OH's, and 3 to 6% deeper in HISS and DD-PBE0. Five of hydrogen's harmonic wavenumbers in crystalline ZnO and In₂O₃ were 5.3% from measured ones in r²SCAN (root mean square, with the stretches' anharmonicity taken out), which just misses our bar of 5%. HSE06's gap of amorphous InGaZnO₄ is 21% under measured ones, and DD-PBE0's and HISS's are 8 to 9% over.", "cell": {"atoms": "In50 Sn10 O95", "side_Å": 12.67, "film's_density_g/cm³": 6.92}, "site": "cell 4, site 73, an O that was chosen at random, apart from its cell's others", "cell's_gap_eV": {"r²SCAN": 1.12, "HSE06": 2.09, "DD-PBE0": 2.71, "HISS": 3.06, "HSE06, relaxed": 2.17}, "calculated_static_permittivity_in_the_correction": 17.0, "charges": [{"charge": "+1", "starting_structures": "59, of which 11 went to another place or bonding", "hydrogen_is": "a hydroxyl", "hydrogen": [{"nearest_O_Å": 0.978, "next_O_Å": 2.0, "between_those_O_Å": 2.78, "nearest_O's_metals": "In at 2.21 Å (6 O), In at 2.32 Å (7 O), In at 2.57 Å (6 O)", "Bader_charge_e": 0.61}], "from_the_chosen_site_Å": 3.4, "film's_change": {"furthest_move": "In by 0.68 Å", "move_over_0.5_Å": "1 In", "bonds_broken": "1 In–O", "bonds_made": "1 In–O"}, "atoms_within_3.5_Å_xyz": "H 0.00 0.00 0.00; O -0.17 0.92 0.28; O 1.19 -0.86 -1.36; O -1.69 -1.57 0.73; In 0.98 1.32 -1.98; In -1.61 0.52 2.06; In 1.58 1.84 1.25; O 1.75 -1.62 1.55; Sn 1.75 -2.49 -0.23; O 2.61 1.57 -0.73; O -3.15 1.17 0.52; O 0.05 1.89 2.83", "H's_wavenumbers_cm⁻¹": [3534, 870, 796], "formation_energy_eV": {"r²SCAN": -1.38, "HSE06": -1.29, "DD-PBE0": -1.02, "HISS": -0.93, "HSE06, relaxed": -1.24}, "of_which_the_images'_correction_in_r²SCAN_eV": 0.08, "a_lower_form_one_hop_away": {"hop": "the proton moves to another O", "barrier_in_r²SCAN_eV": 0.69, "formation_energy_eV": {"r²SCAN": -1.48, "HSE06": -1.31, "DD-PBE0": -1.04, "HISS": -0.91}}, "to_add_for_a_free_energy_eV": {"for its H, against 0.05 bar of H₂": {"250 °C": 0.56}}}, {"charge": "0", "searched_without": "any start from the hydroxyl beside trapped electrons, which with one electron may be a form too, and the lowest", "starting_structures": "2, of which 2 gave electrons to the conduction band", "no_form": "r²SCAN found none here, and the hybrids weren't tried."}, {"charge": "−1", "searched_as": "H⁻ on metal", "starting_structures": "45, of which 22 gave electrons to the conduction band and 1 went to another place or bonding", "hydrogen_is": "H on metal", "hydrogen": [{"nearest_O_Å": 2.295, "its_metals": "In at 1.83 Å (6 O), In at 2.03 Å (4 O)", "Bader_charge_e": -0.41}], "from_the_chosen_site_Å": 2.82, "film's_change": {"furthest_move": "O by 1.41 Å", "move_over_0.5_Å": "4 O", "bonds_broken": "6 In–O", "bonds_made": "3 In–O"}, "atoms_within_3.5_Å_xyz": "H 0.00 0.00 0.00; In -0.77 -0.18 1.65; In -0.93 1.46 -1.07; O 1.23 1.60 -1.09; O -2.36 0.48 0.06; O -0.90 -2.35 0.39; O 0.99 1.28 2.15; In 2.53 1.33 0.60; In -2.66 -1.75 -0.44; O 0.21 -1.40 2.95; O 2.21 -1.62 -1.94; In 2.28 0.50 -2.58", "H's_wavenumbers_cm⁻¹": [1459, 939, 717], "highest_filled_Kohn–Sham_level_with_over_8%_on_H,_where_near_or_over_the_valence_edge_eV": {"HSE06": -1.79, "DD-PBE0": -2.4, "HISS": -2.6, "HSE06, relaxed": -1.83}, "formation_energy_eV": {"r²SCAN": 1.77, "HSE06": 1.47, "DD-PBE0": 1.21, "HISS": 0.89, "HSE06, relaxed": 1.43}, "of_which_the_images'_correction_in_r²SCAN_eV": 0.03, "to_add_for_a_free_energy_eV": {"for its H, against 0.05 bar of H₂": {"100 °C": 0.31}}}, {"charge": "−1", "searched_as": "a hydroxyl beside two trapped electrons", "starting_structures": "98, of which 75 gave electrons to the conduction band, 15 went to another place or bonding and 1 trapped their charge elsewhere in the film", "hydrogen_is": "a hydroxyl", "hydrogen": [{"nearest_O_Å": 1.006, "next_O_Å": 1.58, "between_those_O_Å": 2.58, "nearest_O's_metals": "In at 2.12 Å (5 O), In at 2.16 Å (6 O)", "Bader_charge_e": 0.59}], "trapped_electrons": {"of_the_highest_filled_level": "In with 4 O has 22% (and gains 0.70 e), In with 5 O has 13% (and gains 0.41 e)", "closest_of_those_metals": "In–In at 2.84 Å, against 3.15 in the perfect film"}, "from_the_chosen_site_Å": 1.13, "film's_change": {"furthest_move": "O by 2.38 Å", "move_over_0.5_Å": "14 O and 10 In", "bonds_broken": "18 In–O", "bonds_made": "15 In–O"}, "atoms_within_3.5_Å_xyz": "H 0.00 0.00 0.00; O 0.09 0.32 -0.95; O 0.16 -0.63 1.45; In 2.21 -0.54 0.44; In -1.56 -0.76 -1.71; In 0.18 2.45 -0.62; In -1.81 0.47 1.76; O -0.40 2.12 1.39; O -2.70 0.28 -0.24; O 2.38 1.86 -0.07; In -0.61 -2.74 1.32; O 2.68 -1.08 -1.57; In 0.93 1.06 2.97; O -0.26 -1.90 -2.79; O -2.63 -1.57 1.56; O -1.89 2.59 -1.36", "H's_wavenumbers_cm⁻¹": [2840, 1275, 1067], "trapped_electrons'_Kohn–Sham_level_eV": {"r²SCAN": -0.28, "HSE06": -0.81, "DD-PBE0": -1.4, "HISS": -1.37, "HSE06, relaxed": -0.9}, "formation_energy_eV": {"r²SCAN": 1.23, "HSE06": 0.61, "DD-PBE0": 0.37, "HISS": -0.18, "HSE06, relaxed": 0.6}, "of_which_the_images'_correction_in_r²SCAN_eV": -0.01, "relaxed_at_+1,_in_r²SCAN_at_the_lower_cutoff": {"over_the_form_given_at_+1_eV": 1.25, "film's_furthest_atom_from_its_first_place_Å": 2.57}}], "level_(+1/−1)_from_the_conduction_edge_eV": {"r²SCAN": 1.31, "HSE06": 0.95, "DD-PBE0": 0.69, "HISS": 0.37, "HSE06, relaxed": 0.92}, "that_level_with_each_form_at_−1_eV": {"searched as H⁻ on metal": {"r²SCAN": 1.57, "HSE06": 1.38, "DD-PBE0": 1.11, "HISS": 0.91, "HSE06, relaxed": 1.34}, "searched as a hydroxyl beside two trapped electrons": {"r²SCAN": 1.31, "HSE06": 0.95, "DD-PBE0": 0.69, "HISS": 0.37, "HSE06, relaxed": 0.92}}, "that_level_with_the_lower_forms_one_hop_away_eV": {"r²SCAN": 1.36, "HSE06": 0.96, "DD-PBE0": 0.7, "HISS": 0.36}, "stable_charge_at_the_conduction_edge,_before_any_hop": {"r²SCAN": "+1", "HSE06": "+1", "DD-PBE0": "+1", "HISS": "+1", "HSE06, relaxed": "+1"}, "those_methods_agree_on_it": true, "notes": ["In the first form at −1, the film doesn't go back once the defect is undone, but in r²SCAN stays 0.27 eV over where it began.", "In the second form at −1, in r²SCAN, the highest filled level lies over the conduction edge or within 0.3 eV of it, so in a larger cell the band may take its electrons.", "In the second form at −1, the film doesn't go back once the defect is undone, but in r²SCAN stays 0.11 eV over where it began."], "note_on_the_runs": "A run of rough relaxations has up to four, with the time of all and the steps of the longest.", "run_times": ["rough r²SCAN relaxations of a search, in our DFT code, 60 runs (155 to 156 atoms): 88 to 2,891 s each on 4 vCPUs (AMD EPYC, AMD EPYC 9755, Intel Xeon).", "relaxations with a learned potential, and not DFT, 2 runs (156 atoms): 3 to 6 s each on one shared H100.", "r²SCAN relaxation and single point, in our DFT code, 6 runs (155 to 156 atoms): 172 to 473 s each on 8 vCPUs (AMD EPYC, AMD EPYC 9755, Intel Xeon).", "single points in HSE06, DD-PBE0, HISS, with the search for lower states, in our DFT code, 4 runs (155 to 156 atoms): 35 to 40 s each on one H100.", "HSE06 relaxation and single point, in our DFT code, 4 runs (155 to 156 atoms): 21 to 25 s each on one H100.", "r²SCAN force constants by finite differences, in our DFT code, 3 runs (156 atoms): 237 to 652 s each on 8 vCPUs (AMD EPYC, AMD EPYC 9755, Intel Xeon).", "the molecule H₂ in each method, in our DFT code (2 atoms): 97 s on 8 vCPUs (AMD EPYC).", "single points in r²SCAN, HSE06, DD-PBE0, HISS, with the search for lower states, in our DFT code (155 atoms): 104 s on one H100.", "single points in HSE06, with the search for lower states, in our DFT code (155 atoms): 36 s on one H100."]}